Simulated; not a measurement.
{"series": "Core levels after adsorption of GaMe3 on bare HfO₂", "what_changes": "its form and face", "about": "These values are gathered from the members' own records, and the series may have further members that aren't given here. A pair of members is compared in the methods that have both. The methods disagree on it if two put it in opposite orders, each by more than any stated margin, and it's otherwise too close to tell if one is within that margin. Signs are counted likewise. A percentage is null where the mean size is within the margin. Agreement between methods doesn't show that they're right.", "quantities": [{"quantity": "Ga 2p3/2 binding energy from the clean face's vacuum level, in eV", "methods_and_checks": ["Plane-wave PAW DFT in VASP 6.6.1, as the difference of total energies with and without a core hole, corrected on a surface for the hole's periodic images. Each functional takes the same structure, which r²SCAN+rVV10 in our DFT code relaxed, mostly from a learned potential's proposal. Each element's binding energies are tied to one measured line, so the functionals' agreement on their size shows little, and it's their changes between members that test them. The runs have a frozen core, and on our test molecules r²SCAN's 2p shifts of Al, Si, P and S were on average 6 to 7% larger than all-electron PySCF's, by up to 0.6 eV, and some metals' were off by as large a share or more. A small shift whose initial- and final-state parts nearly cancel can be off by a larger one. A member with unlike atoms of an element gives the sort that its note names. Unless the quantity names an element, that atom can be of another element from one member to the next, as the one that binds comes first. Outside metals each face has its own zero, its vacuum level, so a change of binding energy between faces includes that of their potentials, and spectra wouldn't show it as it stands. Members can differ in their site and coverage, and their own records have the known errors."], "members": [{"member": "bare monoclinic HfO₂(-111)", "note": "2p3/2 of Ga in GaMe3, bonded to 3 C, and to O of the surface; its sort is unchecked against measurements", "r²SCAN": 1121.35, "HSE06": 1121.35, "PBEsol": 1121.25}, {"member": "bare monoclinic HfO₂(001)", "note": "2p3/2 of Ga in GaMe3, bonded to 3 C, and to O of the surface; its sort is unchecked against measurements", "r²SCAN": 1122.12, "HSE06": 1122.13, "PBEsol": 1121.99}], "agreement": {"margin": 0.1, "all methods": {"on_each_member's_sign": {"agree": 2, "disagree": 0}, "on_each_pair's_order": {"agree": 1, "disagree": 0}}, "HSE06 against r²SCAN": {"on_each_member's_sign": {"agree": 2, "disagree": 0}, "on_each_pair's_order": {"agree": 1, "disagree": 0}, "mean_difference": 0.005, "mean_absolute_difference_as_percent_of_the_mean_size": 0.0, "mean_absolute_difference_in_changes_between_members_as_percent_of_their_mean_size": 1.3}, "PBEsol against r²SCAN": {"on_each_member's_sign": {"agree": 2, "disagree": 0}, "on_each_pair's_order": {"agree": 1, "disagree": 0}, "mean_difference": -0.115, "mean_absolute_difference_as_percent_of_the_mean_size": 0.0, "mean_absolute_difference_in_changes_between_members_as_percent_of_their_mean_size": 3.9}}}, {"quantity": "shift from free GaMe3's Ga bonded to 3 C, in eV", "methods_and_checks": ["Plane-wave PAW DFT in VASP 6.6.1, as the difference of total energies with and without a core hole, corrected on a surface for the hole's periodic images. Each functional takes the same structure, which r²SCAN+rVV10 in our DFT code relaxed, mostly from a learned potential's proposal. Each element's binding energies are tied to one measured line, so the functionals' agreement on their size shows little, and it's their changes between members that test them. The runs have a frozen core, and on our test molecules r²SCAN's 2p shifts of Al, Si, P and S were on average 6 to 7% larger than all-electron PySCF's, by up to 0.6 eV, and some metals' were off by as large a share or more. A small shift whose initial- and final-state parts nearly cancel can be off by a larger one. A member with unlike atoms of an element gives the sort that its note names. Unless the quantity names an element, that atom can be of another element from one member to the next, as the one that binds comes first. Outside metals each face has its own zero, its vacuum level, so a change of binding energy between faces includes that of their potentials, and spectra wouldn't show it as it stands. Members can differ in their site and coverage, and their own records have the known errors."], "members": [{"member": "bare monoclinic HfO₂(-111)", "note": "2p3/2 of Ga in GaMe3, bonded to 3 C, and to O of the surface; counted from free GaMe3's Ga bonded to 3 C; its sort is unchecked against measurements", "r²SCAN": -1.81, "HSE06": -1.81, "PBEsol": -1.82}, {"member": "bare monoclinic HfO₂(001)", "note": "2p3/2 of Ga in GaMe3, bonded to 3 C, and to O of the surface; counted from free GaMe3's Ga bonded to 3 C; its sort is unchecked against measurements", "r²SCAN": -1.04, "HSE06": -1.02, "PBEsol": -1.08}], "agreement": {"margin": 0.1, "all methods": {"on_each_member's_sign": {"agree": 2, "disagree": 0}, "on_each_pair's_order": {"agree": 1, "disagree": 0}}, "HSE06 against r²SCAN": {"on_each_member's_sign": {"agree": 2, "disagree": 0}, "on_each_pair's_order": {"agree": 1, "disagree": 0}, "mean_difference": 0.01, "mean_absolute_difference_as_percent_of_the_mean_size": 0.7, "mean_absolute_difference_in_changes_between_members_as_percent_of_their_mean_size": 2.6}, "PBEsol against r²SCAN": {"on_each_member's_sign": {"agree": 2, "disagree": 0}, "on_each_pair's_order": {"agree": 1, "disagree": 0}, "mean_difference": -0.025, "mean_absolute_difference_as_percent_of_the_mean_size": 1.8, "mean_absolute_difference_in_changes_between_members_as_percent_of_their_mean_size": 3.9}}}, {"quantity": "C 1s binding energy from the clean face's vacuum level, in eV", "methods_and_checks": ["Plane-wave PAW DFT in VASP 6.6.1, as the difference of total energies with and without a core hole, corrected on a surface for the hole's periodic images. Each functional takes the same structure, which r²SCAN+rVV10 in our DFT code relaxed, mostly from a learned potential's proposal. Each element's binding energies are tied to one measured line, so the functionals' agreement on their size shows little, and it's their changes between members that test them. The runs have a frozen core, and on our test molecules r²SCAN's 2p shifts of Al, Si, P and S were on average 6 to 7% larger than all-electron PySCF's, by up to 0.6 eV, and some metals' were off by as large a share or more. A small shift whose initial- and final-state parts nearly cancel can be off by a larger one. A member with unlike atoms of an element gives the sort that its note names. Unless the quantity names an element, that atom can be of another element from one member to the next, as the one that binds comes first. Outside metals each face has its own zero, its vacuum level, so a change of binding energy between faces includes that of their potentials, and spectra wouldn't show it as it stands. Members can differ in their site and coverage, and their own records have the known errors."], "members": [{"member": "bare monoclinic HfO₂(-111)", "note": "1s of C in GaMe3, bonded to 3 H and Ga, and to Hf of the surface; its sort is unchecked against measurements", "r²SCAN": 288.63, "HSE06": 288.67, "PBEsol": 288.72}, {"member": "bare monoclinic HfO₂(001)", "note": "1s of C in GaMe3, bonded to 3 H and Ga, and to Hf of the surface; its sort is unchecked against measurements", "r²SCAN": 288.96, "HSE06": 289.02, "PBEsol": 289.05}], "agreement": {"margin": 0.1, "all methods": {"on_each_member's_sign": {"agree": 2, "disagree": 0}, "on_each_pair's_order": {"agree": 1, "disagree": 0}}, "HSE06 against r²SCAN": {"on_each_member's_sign": {"agree": 2, "disagree": 0}, "on_each_pair's_order": {"agree": 1, "disagree": 0}, "mean_difference": 0.05, "mean_absolute_difference_as_percent_of_the_mean_size": 0.0, "mean_absolute_difference_in_changes_between_members_as_percent_of_their_mean_size": 6.1}, "PBEsol against r²SCAN": {"on_each_member's_sign": {"agree": 2, "disagree": 0}, "on_each_pair's_order": {"agree": 1, "disagree": 0}, "mean_difference": 0.09, "mean_absolute_difference_as_percent_of_the_mean_size": 0.0, "mean_absolute_difference_in_changes_between_members_as_percent_of_their_mean_size": 0.0}}}, {"quantity": "shift from free GaMe3's C bonded to 3 H and Ga, in eV", "methods_and_checks": ["Plane-wave PAW DFT in VASP 6.6.1, as the difference of total energies with and without a core hole, corrected on a surface for the hole's periodic images. Each functional takes the same structure, which r²SCAN+rVV10 in our DFT code relaxed, mostly from a learned potential's proposal. Each element's binding energies are tied to one measured line, so the functionals' agreement on their size shows little, and it's their changes between members that test them. The runs have a frozen core, and on our test molecules r²SCAN's 2p shifts of Al, Si, P and S were on average 6 to 7% larger than all-electron PySCF's, by up to 0.6 eV, and some metals' were off by as large a share or more. A small shift whose initial- and final-state parts nearly cancel can be off by a larger one. A member with unlike atoms of an element gives the sort that its note names. Unless the quantity names an element, that atom can be of another element from one member to the next, as the one that binds comes first. Outside metals each face has its own zero, its vacuum level, so a change of binding energy between faces includes that of their potentials, and spectra wouldn't show it as it stands. Members can differ in their site and coverage, and their own records have the known errors."], "members": [{"member": "bare monoclinic HfO₂(-111)", "note": "1s of C in GaMe3, bonded to 3 H and Ga, and to Hf of the surface; counted from free GaMe3's C bonded to 3 H and Ga; its sort is unchecked against measurements", "r²SCAN": -0.94, "HSE06": -0.93, "PBEsol": -0.95}, {"member": "bare monoclinic HfO₂(001)", "note": "1s of C in GaMe3, bonded to 3 H and Ga, and to Hf of the surface; counted from free GaMe3's C bonded to 3 H and Ga; its sort is unchecked against measurements", "r²SCAN": -0.61, "HSE06": -0.57, "PBEsol": -0.63}], "agreement": {"margin": 0.1, "all methods": {"on_each_member's_sign": {"agree": 2, "disagree": 0}, "on_each_pair's_order": {"agree": 1, "disagree": 0}}, "HSE06 against r²SCAN": {"on_each_member's_sign": {"agree": 2, "disagree": 0}, "on_each_pair's_order": {"agree": 1, "disagree": 0}, "mean_difference": 0.025, "mean_absolute_difference_as_percent_of_the_mean_size": 3.2, "mean_absolute_difference_in_changes_between_members_as_percent_of_their_mean_size": 9.1}, "PBEsol against r²SCAN": {"on_each_member's_sign": {"agree": 2, "disagree": 0}, "on_each_pair's_order": {"agree": 1, "disagree": 0}, "mean_difference": -0.015, "mean_absolute_difference_as_percent_of_the_mean_size": 1.9, "mean_absolute_difference_in_changes_between_members_as_percent_of_their_mean_size": 3.0}}}, {"quantity": "shift from the substrate's own line, of a surface atom that the species has changed, in eV", "methods_and_checks": ["Plane-wave PAW DFT in VASP 6.6.1, as the difference of total energies with and without a core hole, corrected on a surface for the hole's periodic images. Each functional takes the same structure, which r²SCAN+rVV10 in our DFT code relaxed, mostly from a learned potential's proposal. Each element's binding energies are tied to one measured line, so the functionals' agreement on their size shows little, and it's their changes between members that test them. The runs have a frozen core, and on our test molecules r²SCAN's 2p shifts of Al, Si, P and S were on average 6 to 7% larger than all-electron PySCF's, by up to 0.6 eV, and some metals' were off by as large a share or more. A small shift whose initial- and final-state parts nearly cancel can be off by a larger one. A member with unlike atoms of an element gives the sort that its note names. Unless the quantity names an element, that atom can be of another element from one member to the next, as the one that binds comes first. Outside metals each face has its own zero, its vacuum level, so a change of binding energy between faces includes that of their potentials, and spectra wouldn't show it as it stands. Members can differ in their site and coverage, and their own records have the known errors."], "members": [{"member": "bare monoclinic HfO₂(-111)", "note": "4f7/2 of surface Hf bonded to 6 O, and to C of the species; its sort is unchecked against measurements", "r²SCAN": 0.07, "HSE06": 0.1, "PBEsol": 0.05}, {"member": "bare monoclinic HfO₂(001)", "note": "4f7/2 of surface Hf bonded to 5 O and H, and to C of the species; its sort is unchecked against measurements", "r²SCAN": 0.03, "HSE06": 0.04, "PBEsol": 0.03}], "agreement": {"margin": 0.1, "all methods": {"on_each_member's_sign": {"agree": 0, "disagree": 0, "too_close_to_tell": 2}, "on_each_pair's_order": {"agree": 0, "disagree": 0, "too_close_to_tell": 1}}, "HSE06 against r²SCAN": {"on_each_member's_sign": {"agree": 0, "disagree": 0, "too_close_to_tell": 2}, "on_each_pair's_order": {"agree": 0, "disagree": 0, "too_close_to_tell": 1}, "mean_difference": 0.02, "mean_absolute_difference_as_percent_of_the_mean_size": null, "mean_absolute_difference_in_changes_between_members_as_percent_of_their_mean_size": null}, "PBEsol against r²SCAN": {"on_each_member's_sign": {"agree": 0, "disagree": 0, "too_close_to_tell": 2}, "on_each_pair's_order": {"agree": 0, "disagree": 0, "too_close_to_tell": 1}, "mean_difference": -0.01, "mean_absolute_difference_as_percent_of_the_mean_size": null, "mean_absolute_difference_in_changes_between_members_as_percent_of_their_mean_size": null}}}]}